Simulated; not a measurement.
{"series": "The size of a vacancy of Co in metals", "what_changes": "the host", "about": "These values are gathered from the members' own records, and the series may have further members that aren't given here. A pair of members is compared in the methods that have both. The methods disagree on it if two put it in opposite orders, each by more than any stated margin, and it's otherwise too close to tell if one is within that margin. Signs are counted likewise. A percentage is null where the mean size is within the margin. Agreement between methods doesn't show that they're right.", "quantities": [{"quantity": "the relaxation volume, in Å³", "methods_and_checks": ["Plane-wave PAW DFT, from supercells' stresses, with each method on its own lattice. On about 4×4×4 k-points the main method (PBEsol, or RPBE in Fe, Co and Ni) missed 63 measured volumes of solutes and vacancies in elemental metals by just over 25% of their mean size on average, with every clear sign right, which narrowly fails a mark that was set beforehand. It was worst in iron and for both vacancies that were checked, whose contractions came out about twice the measured ones. No compound was checked. The series' departures from straight lines depend on the k-mesh, and are unsure."], "members": [{"member": "B20 CoSi", "PBEsol": -2.8, "r²SCAN": -2.6, "RPBE": -3.0}, {"member": "fluorite-type CoSi2", "PBEsol": -4.4, "r²SCAN": -3.7, "RPBE": -4.8}], "agreement": {"margin": 0.7, "all methods": {"on_each_member's_sign": {"agree": 2, "disagree": 0}, "on_each_pair's_order": {"agree": 1, "disagree": 0}}, "r²SCAN against PBEsol": {"on_each_member's_sign": {"agree": 2, "disagree": 0}, "on_each_pair's_order": {"agree": 1, "disagree": 0}, "mean_difference": 0.45, "mean_absolute_difference_as_percent_of_the_mean_size": 12.5, "mean_absolute_difference_in_changes_between_members_as_percent_of_their_mean_size": 31.3}, "RPBE against PBEsol": {"on_each_member's_sign": {"agree": 2, "disagree": 0}, "on_each_pair's_order": {"agree": 1, "disagree": 0}, "mean_difference": -0.3, "mean_absolute_difference_as_percent_of_the_mean_size": 8.3, "mean_absolute_difference_in_changes_between_members_as_percent_of_their_mean_size": 12.5}}}]}